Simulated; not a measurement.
{"formula": "Ag2SbTe3", "space_group": "Immm", "property": "electric field gradients and quadrupole couplings", "method": {"name": "r²SCAN+rVV10", "program": "dft", "known_error": "In our tests on 74 crystals, 83 quadrupole couplings of various elements lay typically 10% from the measured ones, and within 25% four times in five, though small ones can be far off."}, "notes": ["The gradients are for atoms at rest. Vzz is the tensor's principal value of largest size. A coupling is the size of eQVzz/h, for the isotope's tabulated quadrupole moment Q (Stone, IAEA, INDC(NDS)-0833, 2021). A site's number counts its element's sites in the structure's order.", "Spin–orbit coupling is left out, which can move the gradients at and beside Sb and Te. In our tests it moved some heavy elements' by next to nothing, and Bi's in Bi₂Se₃ by over half."], "caution": "Some of these results are doubtful; see the notes after them.", "values": {"sites": {"Ag": {"Vzz_1e21_V_per_m2": null}, "Sb": {"Vzz_1e21_V_per_m2": -5.57, "asymmetry": 0.11, "Vzz_axis": "along b (towards a neighbouring Te)", "isotope": "121Sb", "quadrupole_coupling_size_MHz": 73.1, "highest_NQR_line_MHz": 21.9}, "Te1": {"Vzz_1e21_V_per_m2": 32.4, "asymmetry": 0.1}, "Te2": {"Vzz_1e21_V_per_m2": -11.7, "asymmetry": 0.08}}}, "structure": {"cell": {"a": 4.224, "b": 5.944, "c": 12.628}, "sites": [["Ag", "4i", 0, 0, 0.3387], ["Sb", "2a", 0, 0, 0], ["Te", "2d", 0.5, 0, 0.5], ["Te", "4j", 0.5, 0, 0.1728]], "relaxed_in": "r²SCAN+rVV10", "starting_structure": "a calculated one from the Alexandria database"}, "ground_state": {"method": "r²SCAN+rVV10", "program": "dft", "energy_above_hull_meV_per_atom": 22, "magnetic_order": "none"}, "notes_on_the_results": {"notes": ["In 10²¹ V/m², Vzz comes out as −0.3 (asymmetry 0.87) at Ag. That isn't given as a value, since it changes much with the k-points.", "By Löwdin's projections, Sb's p orbital along the axis of Vzz holds 0.97 electrons, and the two across it 0.94 each on average. These counts move charge from anions to cations, so they compare only between sites with like neighbours, and to about 0.03 electron. In our tests an imbalance of under 0.2 electron followed the gradient poorly.", "At Te1 and Te2, a coarser mesh of k-points may change the gradient by up to a quarter, or by 0.04 × 10²¹ V/m² where it is small.", "Where the asymmetry is near 1, Vzz's sign and axis say little."]}, "run_times": {"this_property": ["r²SCAN+rVV10 single point with electric field gradients, 2 runs (6 atoms): 11 s (1,125 k-points) and 21 s (2,560 k-points) on 16 vCPUs (AMD EPYC).", "r²SCAN+rVV10 single point (6 atoms, 540 k-points): 26 s on 4 vCPUs (AMD EPYC).", "Together these used 10 vCPU-minutes."]}}